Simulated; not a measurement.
{"formula": "TlNb2PS10", "space_group": "Pc", "property": "dielectric response", "method": {"name": "r²SCAN perturbation theory for the field, and r²SCAN+rVV10 finite displacements for the vibrations, at 0 K", "program": "dft", "known_error": "In our tests against measurements, in r²SCAN, electronic permittivities over 5, in transition metals' compounds, were typically 16% too high (12 crystals), and static ones under 20 in those compounds were 13% off (10, mostly measured at room temperature)."}, "notes": ["In our tests on crystals that have gaps under 1.5 eV and no Pb or Bi, the electronic permittivity was up to 40% off.", "The indices and the reflectance, at normal incidence, hold well below the gap and above the vibrations, and the polarisability is by Clausius and Mossotti's relation. A single permittivity is a mean over directions, and the single index and the reflectance follow from the mean electronic permittivity. The principal indices are listed lowest first, and the birefringence is their spread.", "Tensors have x along a and y in the plane of a and b, and a Born tensor is that of the atom at its site's listed position, with a row for each direction of the field. An element's sites are numbered in the structure's order.", "The listed frequencies are harmonic, at Γ and transverse, with each degenerate set given once. Stability away from Γ wasn't calculated.", "The static permittivity is for a cell that keeps its shape, so it leaves out any part from a piezoelectric strain.", "The values leave out spin–orbit coupling.", "The remaining notes are on the crystal's structure and ground state.", "The gap in r²SCAN+rVV10 is typically 20 to 30% too narrow, by our tests."], "caution": "Some of these results are doubtful; see the notes after them.", "values": {"static_permittivity": 10.7, "electronic_permittivity": 6.27, "ionic_permittivity": 4.42, "refractive_index": 2.5, "principal_refractive_indices": [2.357, 2.428, 2.716], "birefringence": 0.359, "reflectance_below_the_gap": 0.184, "electronic_polarisability_Å3_per_formula_unit": 48.6, "static_permittivity_tensor": [[11.7, 0, -0.03], [0, 10.6, 0], [-0.03, 0, 9.72]], "electronic_permittivity_tensor": [[5.71, 0, -0.51], [0, 5.89, 0], [-0.51, 0, 7.22]], "born_charges_e": [{"site": "Tl", "mean": 2.03, "tensor": [[2.92, 0.38, -0.09], [0.26, 1.58, 0.12], [0.11, 0.02, 1.6]]}, {"site": "Nb1", "mean": 1.51, "tensor": [[0.62, -0.07, -0.36], [-0.17, 1.07, 0.17], [-0.16, 0.36, 2.83]]}, {"site": "Nb2", "mean": 1.39, "tensor": [[1.0, -0.06, -0.75], [-0.23, 1.13, -0.24], [-0.81, -0.36, 2.04]]}, {"site": "P", "mean": 2.6, "tensor": [[2.26, -1.29, 0.06], [-1.17, 3.14, -0.5], [-0.33, -0.35, 2.38]]}, {"site": "S1", "mean": -0.16, "tensor": [[-0.26, -0.57, 0.22], [-0.09, -0.03, -0.04], [-0.1, -0.24, -0.2]]}, {"site": "S2", "mean": -0.12, "tensor": [[-0.16, -0.59, -0.08], [-0.13, 0.06, 0.02], [0.21, 0.06, -0.25]]}, {"site": "S3", "mean": -0.69, "tensor": [[-0.53, -0.43, 0.35], [-0.14, -0.24, 0], [0.23, -0.15, -1.31]]}, {"site": "S4", "mean": -0.35, "tensor": [[0.18, -0.64, 0.3], [-0.73, -0.28, -0.32], [0.35, -0.25, -0.94]]}, {"site": "S5", "mean": -1.3, "tensor": [[-1.32, 0.12, 0.2], [-0.1, -1.36, -0.38], [0.42, -0.54, -1.21]]}, {"site": "S6", "mean": -1.36, "tensor": [[-1.17, -0.04, -0.13], [0.03, -1.49, 0.27], [-0.16, 0.57, -1.42]]}, {"site": "S7", "mean": -0.42, "tensor": [[-0.34, 0.75, -0.22], [0.21, -0.33, -0.14], [-0.21, 0.18, -0.61]]}, {"site": "S8", "mean": -1.11, "tensor": [[-0.64, 0.2, 0.31], [0.32, -1.26, 0.07], [0.29, 0.04, -1.44]]}, {"site": "S9", "mean": -0.28, "tensor": [[-0.55, 0.52, 0.02], [-0.12, -0.06, 0.4], [0.02, 0.37, -0.23]]}, {"site": "S10", "mean": -1.73, "tensor": [[-2.02, -0.55, 0.16], [-0.7, -1.92, -0.49], [0.14, -0.29, -1.25]]}], "infrared_active_frequencies_cm-1": [21, 29, 30, 34, 38, 38, 43, 56, 66, 77, 81, 85, 91, 101, 121, 124, 129, 131, 138, 139, 142, 149, 151, 155, 158, 171, 174, 190, 195, 202, 204, 210, 216, 224, 226, 227, 237, 242, 246, 254, 256, 256, 263, 265, 271, 273, 275, 275, 280, 287, 288, 293, 298, 301, 302, 323, 324, 324, 328, 331, 333, 341, 344, 358, 361, 364, 368, 421, 422, 525, 525, 531, 532, 536, 545, 547, 548, 570, 571, 616, 620], "permittivity_that_each_adds": [0.64, 0.07, 0.1, 0.4, 0.37, 1.39, 0.22, 0.09, 0.2, 0.0, 0.01, 0.14, 0.0, 0.0, 0.09, 0.01, 0.01, 0.0, 0.03, 0.0, 0.0, 0.02, 0.0, 0.0, 0.01, 0.01, 0.01, 0.0, 0.0, 0.0, 0.01, 0.0, 0.0, 0.01, 0.0, 0.02, 0.0, 0.0, 0.0, 0.0, 0.0, 0.01, 0.01, 0.0, 0.0, 0.01, 0.01, 0.0, 0.0, 0.0, 0.01, 0.11, 0.02, 0.04, 0.01, 0.0, 0.0, 0.07, 0.0, 0.0, 0.01, 0.0, 0.0, 0.0, 0.0, 0.01, 0.0, 0.0, 0.0, 0.01, 0.01, 0.0, 0.0, 0.06, 0.0, 0.0, 0.01, 0.0, 0.0, 0.06, 0.04], "other_optical_frequencies_cm-1": [], "highest_polar_longitudinal_frequency_cm-1": 627}, "structure": {"cell": {"a": 6.944, "b": 7.347, "c": 13.055, "beta": 106.53}, "sites": [["Tl", "2a", 0, 0.0095, 0], ["Nb", "2a", 0.4167, 0.4352, 0.2424], ["Nb", "2a", 0.4248, 0.4442, 0.9528], ["P", "2a", 0.5773, 0.094, 0.122], ["S", "2a", 0.1552, 0.3632, 0.3316], ["S", "2a", 0.1549, 0.3722, 0.7881], ["S", "2a", 0.1594, 0.45, 0.0582], ["S", "2a", 0.3532, 0.3329, 0.5889], ["S", "2a", 0.373, 0.0908, 0.2097], ["S", "2a", 0.4356, 0.0876, 0.9605], ["S", "2a", 0.6792, 0.3493, 0.4142], ["S", "2a", 0.685, 0.3602, 0.1388], ["S", "2a", 0.6968, 0.3896, 0.8635], ["S", "2a", 0.7867, 0.0939, 0.672]], "relaxed_in": "r²SCAN+rVV10", "starting_structure": "a calculated one from the Materials Project"}, "ground_state": {"method": "r²SCAN+rVV10", "program": "dft", "energy_above_hull_meV_per_atom": 0, "magnetic_order": "none"}, "notes_on_the_results": {"notes": ["The least direct gap is only 1.48 eV in r²SCAN+rVV10, whose gaps are usually too narrow, so the electronic permittivity and the figures that grow with it may be too large. In our tests r²SCAN's ε∞ was 7% above measurement in GaAs, but 29% in Cu₂O, whose band edge has d states.", "Of the 4.42 that the ions add to the mean permittivity, 1.39 comes from the vibration at 38 cm⁻¹ (kinetic energy 67% Tl, 20% S and 13% Nb), 0.64 from that at 21 cm⁻¹ (58% Tl and 35% S) and 0.40 from that at 34 cm⁻¹ (69% Tl, 18% S and 11% Nb). The polar vibrations' mean frequency, weighted by what each adds and taken over inverse squares, is 36 cm⁻¹.", "The lowest optical vibration's kinetic energy is 58% Tl and 35% S, and the highest one's 61% P and 39% S.", "The remaining notes are on the crystal's structure and ground state.", "The crystal's strongest bonds, judged by their lengths, formed layers before its relaxation, and now form a three-dimensional network."]}, "run_times": {"this_property": ["r²SCAN+rVV10 finite-difference Γ-point phonons with their ground state (28 atoms, 36 k-points): 20 min on 16 vCPUs (Intel Xeon).", "r²SCAN DFPT permittivity and Born charges with their ground state (28 atoms, 36 k-points, further k-points of its own for the field's response): 85 s on 16 vCPUs (Intel Xeon).", "Together these used 5.8 vCPU-hours."]}}